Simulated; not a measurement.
{"fragment": "Rh(CH3CH(CH2)CH3)Cl2", "formula": "RhC4H9Cl2", "abbreviations": {"CH3CH(CH2)CH3": "isobutyl, C4H9"}, "face": "RhAl(110)", "about": "Part of a network of reactions for the thermal atomic layer deposition of RhAl on itself. The slab was cut from the crystal at rev-vdW-DF2's lattice (a = 2.990 Å), and is 6.4 Å thick, with its lowest 50% of atoms held and Al and Rh outermost. In rev-vdW-DF2 it had the lowest surface energy of 8 endings of 5 low-index faces that aren't polar, each in its smallest cell, at chemical potentials midway between those of the film's equilibria with its two neighbouring solids. In rev-vdW-DF2's tests of this slab with Cl, CO and an adatom, a finer k-mesh than the energies' moved an energy of adsorption by up to 0.04 eV (2.3%), a wider cell (where the site was the same) by 0.009 eV (0.5%), and more held layers by 0.06 eV (3.7%), where the percentages are of those energies' mean size.", "method": "Plane-wave PAW DFT. rev-vdW-DF2 made the structures and vibrations, from starts that learned potentials proposed, and r²SCAN+rVV10, optB88-vdW and RPBE are single points on those structures. optB88-vdW is close kin to rev-vdW-DF2, so their agreement shows little, and RPBE has no dispersion, so it binds large fragments too weakly. A star marks what is adsorbed. Each fragment is alone in its cell on a clean face, where a film that grows is crowded and rough. Energies are electronic, with no zero-point energy unless they say so. The slab is Al32Rh32, with its lowest 32 atoms held, in a cell of 1.01 nm² by 25 Å, with a dipole correction. Its k-mesh is 2×2 shifted for structures and 3×3 for energies, which are extrapolated from a Gaussian smearing of 0.2 eV. Each energy had a search for lower electronic states. rev-vdW-DF2's also tested for a magnet, and the other methods have spin only where it found one. Free molecules and solids were relaxed in rev-vdW-DF2 too, in cells and meshes of their own, and each method has one cutoff for them and the slab. Atoms count as bonded within 1.22 times the sum of their covalent radii plus 0.1 Å, and hollows of different stacking aren't told apart. Wavenumbers are with the slab held still, so by the reduced mass the stretch of a bond to one of its atoms is too low, by up to about half where that atom is much the lighter.", "search": "The learned potential PET-MAD relaxed 112 starts, which were made by docking it at random sites. It then tried 96 changes to the lowest. Another learned potential relaxed 144 more starts. DFT relaxed 5 of the proposed structures.", "known_errors": ["Against 9 binding energies of H, O and small molecules on Ru, Rh and Ir, derived from measurements, the mean absolute error was 0.33 eV (29% of the mean size) in rev-vdW-DF2, 0.49 (43%) in r²SCAN+rVV10, 0.33 (29%) in optB88-vdW and 0.29 (25%) in RPBE. In rev-vdW-DF2, all of them were too strong. RPBE's error is mostly that of NH₃ and two alkanes, which it binds too weakly or not at all. In rev-vdW-DF2, 7 differences between them of over 0.2 eV (0.61 on average) were 25% off, and 100% had the right sign. So rev-vdW-DF2 missed our pass mark (0.2 eV and 25%, with differences under 50% off and 85% right in sign). Trends between faces are barely tested. No measured case had a halogen, a precursor or a large ligand, or was on Mo or a compound.", "In all 26 whole reactions that were checked against tabulated enthalpies (of metal halides, carbonyls and RuO₄), all four methods put the way from the gaseous precursor to the film too far uphill, by a mean 1.6 to 1.9 eV a molecule (47% to 57% of the mean size). Their spread doesn't show this error, and how it's shared among the steps is unknown.", "A random 75 early fragments were searched again, about three times as hard and from another seed. In rev-vdW-DF2 that found a state over 0.1 eV lower (3% of a mean formation energy) in 6 of them, by at most 0.8 eV. The larger ones among them had had about 50 to 65 starts on PET-MAD, where later ones have 112."], "first_starts_that_became_something_else_on_PET-MAD": {"Rh(CH3CH(CH2)CH3)Cl* + Cl*": 39, "Rh(CH3CH(CH2)CH3)* + 2 Cl*": 2}, "formation_energy_eV": {"reaction": "Rh(solid) + 4 CH4(g) + 2 HCl(g) → Rh(CH3CH(CH2)CH3)Cl2* + 4.5 H2(g)", "rev-vdW-DF2": 0.81, "r²SCAN+rVV10": 0.84, "optB88-vdW": 0.62, "RPBE": 2.73, "range": "2.11 eV, 169% of their mean size (0.22 eV without RPBE)", "signs": "agree"}, "in_rev-vdW-DF2": {"bonded": "Rh to 2 Al and 2 Rh; Cl to 1 Rh (×2)", "bonds_to_the_slab_Å": {"Rh1–Al(s)": [2.41, 2.55], "Rh1–Rh(s)": [2.9, 2.9], "Cl15–Rh(s)": [2.42], "Cl16–Rh(s)": [2.42]}, "own_bonds_Å": {"Rh1–C2": 2.11, "C2–C5": 1.52, "C5–C7": 1.53, "C5–C11": 1.54, "Rh1–Cl15": 2.37, "Rh1–Cl16": 2.39}, "bader_charge_e": -1.23, "bader_charges_e": {"Rh1": -0.32, "C2": -0.11, "C5": 0.07, "C7": 0.01, "C11": 0.03, "Cl15": -0.44, "Cl16": -0.45}, "work_function_eV": {"clean": 5.05, "with_it": 4.84}, "d_band_centre_of_the_bonded_atoms_when_clean_eV": -1.61, "largest_move_of_a_slab_atom_Å": 0.13, "wavenumbers_cm-1": "32 42 55 59 73 84 110 154 174 190 213 222 234 242 253 275 314 384 410 556 755 804 889 917 934 963 1040 1117 1135 1164 1270 1309 1338 1357 1410 1416 1432 1442 1449 2879 2880 2935 2958 2973 2994 3002 3012 3035", "poses_and_their_eV_above_it_on_the_structures_mesh": [["Rh to 2 Al and 2 Rh; Cl to 1 Rh (×2)", 0.0], ["Rh to 2 Al and 2 Rh; Cl to 1 Al and 1 Rh (×2)", 0.03], ["Rh to 2 Al and 2 Rh; Cl to 1 Al and 1 Rh (×2)", 0.06], ["Rh to 1 Al and 2 Rh; Cl to 1 Al and 1 Rh (×2)", 0.12]], "structure_Å": "Rh1 0.00 0.00 1.86; C2 0.38 0.56 3.86; H3 0.80 -0.33 4.34; H4 -0.57 0.83 4.34; C5 1.37 1.72 3.84; H6 2.17 1.51 3.10; C7 0.72 3.06 3.50; H8 -0.08 3.31 4.22; H9 1.46 3.88 3.52; H10 0.26 3.06 2.49; C11 2.06 1.81 5.21; H12 2.60 0.87 5.45; H13 2.79 2.63 5.22; H14 1.33 1.99 6.01; Cl15 -2.04 1.13 2.27; Cl16 1.85 -1.46 2.28; Al(s) 0.85 1.20 -0.05; Al(s) -1.00 -1.43 0.01; Rh(s) -1.80 1.08 -0.14; Rh(s) 1.63 -1.33 -0.13"}, "run_times": ["a search for a fragment's poses with the learned potential PET-MAD (80 atoms): 590 s on 16 vCPUs (Intel Xeon).", "relaxations with a learned potential, and not DFT (80 atoms): 32 s on one shared H100.", "rev-vdW-DF2 relaxation of a slab, 6 runs (64 to 80 atoms): 21 to 435 s each on 16 vCPUs (AMD EPYC, Intel Xeon).", "rev-vdW-DF2 single point on a slab, with a search for lower electronic states, 3 runs (64 to 80 atoms): 12 to 252 s each on 16 vCPUs (AMD EPYC, Intel Xeon).", "r²SCAN+rVV10 single point on a slab, with a search for lower electronic states, 2 runs (64 to 80 atoms): 72 to 373 s each on 16 vCPUs (AMD EPYC, Intel Xeon).", "optB88-vdW single point on a slab, with a search for lower electronic states, 2 runs (64 to 80 atoms): 21 to 46 s each on 16 vCPUs (AMD EPYC).", "RPBE single point on a slab, with a search for lower electronic states, 2 runs (64 to 80 atoms): 18 to 82 s each on 16 vCPUs (AMD EPYC, Intel Xeon).", "rev-vdW-DF2 force constants of an adsorbate by finite differences in the DFT code, 3 runs (80 atoms): 339 to 503 s each on 16 vCPUs (AMD EPYC)."]}